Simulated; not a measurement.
{"material": "HfGa₂ on 4H-SiC(000-1)", "family": "contacts to silicon carbide", "design": {"semiconductor": "4H-SiC", "face": "(000-1)", "contact": "HfGa2"}, "name": "HfGa₂ on 4H-SiC(000-1)", "semiconductor": "4H-SiC", "semiconductor_face": "(000-1)", "contact": "HfGa2", "contact_structure": "relaxed from COD 1522868", "contact_space_group": "I4_1/amd", "spin": "none, so any magnetic order is left out", "terminating_element": null, "segregated_element": null, "method": "Periodic cells of alternating semiconductor and contact, each with two interfaces and its own orientation of the contact, which takes the strain. The learned potential PET-MAD chose each cell's endings and arrangement. Our DFT code then relaxed all but the semiconductor's middle in r²SCAN (PAW, 480 eV). A barrier joins r²SCAN's Fermi level to the bulk's HSE06 band edges through the electrostatic potential in that middle, with spin–orbit coupling in the valence edge. It is the named face's, and the interface energy is the mean of that face's and the opposite one's. The interface energy is against the bulk semiconductor and the strained contact, whose strain energy is the learned potential's, at the chemical potentials given, which are in the middle of any range that is left free, and against the pure element for any added atoms. That with no reservoir has each cell at the potentials that favour it least, of those that the two crystals allow. A relaxation has settled once its forces are under 0.12 eV/Å and the next step promises under 0.03 eV, or once they are under 0.35 eV/Å and two steps have gained under 0.03 eV.", "check_against_measurements": {"summary": "This method failed its comparison with measurements on such contacts. Against 8 published barriers of cleanly laid or reacted contacts on bare 6H-SiC, it was 0.39 eV off (root mean square), and 0.18 eV too high on average. Seven more, on oxygen-covered 3C-SiC, were 0.71 eV too low. Over all 15, the difference between two contacts was 0.51 eV off, which is worse than the 0.41 eV of predicting none, and had the right sign in only 12 of 23 pairs that differ by 0.2 eV or more. Most compounds, and interface energies, are unchecked. The calculated gaps are 0.11 to 0.14 eV under the measured ones in Hara's thesis (Kyoto University). So these values are this method's, and aren't known to be a real contact's.", "properties": {}}, "notes": ["with one cell, the barrier is that of the arrangement found, and another search could give a different one", "on this polar face the barrier is rough, as the potential's slope in the semiconductor's middle is followed in a straight line to the face", "every interface is clean and at 0 K; the search lets the outer 3 to 4 Å of each crystal mix, which for a reactive metal can take up most or all of the contact, as that may be only 11 Å thick", "the search is short and can miss the lowest arrangement, and the barriers have no image lowering or band bending", "the k-mesh is shifted to leave out the zone's centre, so states at a band's very edge aren't sampled; a negative barrier means that the Fermi level lies in the band, and its size is rough", "VASP supplied the band edges' small steps from the k-mesh to the true extrema, and the spin–orbit shift", "the search could add or remove outer atoms, so the element that meets the contact needn't be the one that usually ends this face"], "electron_barrier_eV": 1.54, "hole_barrier_eV": 1.6, "hse06_band_gap_eV": 3.14, "interface_energy_J_per_m2": 1.86, "interface_energy_with_no_reservoir_J_per_m2": 2.3, "values_are": "means over the cells", "cells_without_a_result": 0, "barrier_standard_error_eV": 0.27, "barrier_standard_error_is": "from the 0.27 eV by which such a contact's cells usually scatter", "chemical_potentials_against_the_elements_eV": {"Si": -0.36, "C": -0.36, "Hf": -0.75, "Ga": -0.38}, "cells": [{"contact_face": "(001)", "contact_strains_percent": [-2.9, -6.5], "area_angstrom2": 73.7, "formula": "C82Ga70Hf40Si81", "electron_barrier_eV": 1.54, "hole_barrier_eV": 1.6, "interface_energy_J_per_m2": 1.86, "rough_electron_barrier_at_the_opposite_face_eV": 1.04, "k_mesh": [6, 2, 1], "largest_force_eV_per_angstrom": 0.138, "relaxation_settled": true, "thickest_mixed_layer_angstrom": 0.0, "contact_atoms": 110, "contact_atoms_over_3.6_angstrom_from_the_semiconductors": 89, "structure_from_the_learned_potential": {"lattice_angstrom": [[4.614, 2.664, 0.0], [-9.227, 10.655, 0.0], [-3.185, 3.744, 48.016]], "species": ["Ga", "Hf", "Hf", "Ga", "Hf", "Ga", "Hf", "Hf", "Ga", "Ga", "Ga", "Ga", "Ga", "Ga", "Ga", "Hf", "Hf", "Hf", "Hf", "Hf", "C", "Si", "Si", "Si", "Si", "Si", "Si", "Si", "Si", "Si", "C", "C", "C", "C", "C", "C", "C", "C", "C", "Si", "Si", "Si", "Si", "Si", "Si", "Si", "Si", "Si", "C", "C", "C", "C", "C", "C", "C", "C", "C", "Si", "Si", "Si", "Si", "Si", "Si", "Si", "Si", "Si", "C", "C", "C", "C", "C", "C", "C", "C", "C", "Si", "Si", "Si", "Si", "Si", "Si", "Si", "Si", "Si", "C", "C", "C", "C", "C", "C", "C", "C", "C", "Si", "Si", "Si", "Si", "Si", "Si", "Si", "Si", "Si", "C", "C", "C", "C", "C", "C", "C", "C", "C", "Si", "Si", "Si", "Si", "Si", "Si", "Si", "Si", "Si", "C", "C", "C", "C", "C", "C", "C", "C", "C", "Si", "Si", "Si", "Si", "Si", "Si", "Si", "Si", "Si", "C", "C", "C", "C", "C", "C", "C", "C", "C", "Si", "Si", "Si", "Si", "Si", "Si", "Si", "Si", "Si", "C", "C", "C", "C", "C", "C", "C", "C", "C", "Si", "Si", "Si", "Si", "Si", "Si", "Si", "Si", "Si", "C", "C", "C", "C", "C", "C", "C", "C", "C", "Hf", "Hf", "Hf", "Hf", "Ga", "Hf", "Ga", "Ga", "Ga", "Ga", "Ga", "Ga", "Ga", "Hf", "Hf", "Hf", "Hf", "Ga", "Hf", "Ga", "Ga", "Ga", "Ga", "Ga", "Ga", "Ga", "Ga", "Ga", "Ga", "Ga", "Hf", "Hf", "Hf", "Hf", "Hf", "Ga", "Ga", "Ga", "Ga", "Ga", "Ga", "Ga", "Ga", "Ga", "Ga", "Hf", "Hf", "Hf", "Hf", "Hf", "Ga", "Ga", "Ga", "Ga", "Ga", "Ga", "Ga", "Ga", "Ga", "Ga", "Hf", "Hf", "Hf", "Hf", "Hf", "Ga", "Ga", "Ga", "Ga", "Ga", "Ga", "Ga", "Ga", "Ga", "Ga", "Hf", "Hf", "Hf", "Hf", "Hf", "Ga", "Ga", "Ga", "Ga", "Ga", "Ga", "Ga", "Ga", "Ga", "Ga"], "cartesian_positions_angstrom": [[1.167, 4.555, -14.607], [-3.188, 11.524, -15.324], [-1.164, 3.093, -15.498], [-2.644, 5.461, -15.374], [2.362, 2.055, -15.304], [-5.526, 10.22, -15.099], [-4.093, 7.859, -15.244], [-0.298, 6.751, -15.269], [0.094, 0.674, -15.034], [-1.749, 9.126, -14.809], [-4.998, 11.925, -13.168], [0.418, 2.8, -13.016], [-6.128, 8.507, -12.989], [-2.141, 7.084, -12.99], [0.116, 5.854, -12.628], [-2.083, 4.246, -12.91], [-7.563, 11.064, -12.615], [3.042, 3.703, -12.572], [-4.623, 6.188, -12.501], [-3.574, 9.416, -12.522], [-5.597, 10.296, -12.086], [1.499, 2.664, -10.464], [-1.59, 7.957, -10.42], [-4.608, 13.287, -10.42], [-1.577, 2.747, -10.43], [-3.033, 5.26, -10.41], [-4.641, 7.984, -10.374], [-0.044, 5.327, -10.324], [-3.037, 10.752, -10.32], [-5.996, 10.585, -10.308], [3.065, 3.57, -9.891], [-7.631, 11.513, -9.884], [-4.617, 6.178, -9.862], [-3.093, 8.906, -9.81], [-1.575, 6.221, -9.727], [-0.009, 3.542, -9.761], [1.507, 6.2, -9.696], [-4.584, 11.587, -9.67], [-6.115, 8.86, -9.651], [3.067, 3.56, -7.932], [-7.677, 11.539, -7.916], [-4.62, 6.203, -7.91], [-3.086, 8.894, -7.884], [-0.0, 3.552, -7.874], [-1.548, 6.221, -7.85], [1.531, 6.214, -7.839], [-4.6, 11.566, -7.815], [-6.138, 8.875, -7.803], [0.002, 1.762, -7.303], [-3.098, 7.112, -7.275], [3.064, 1.794, -7.278], [-1.536, 9.749, -7.255], [1.543, 4.43, -7.259], [-0.008, 7.112, -7.248], [-1.537, 4.44, -7.245], [-7.675, 9.788, -7.231], [-4.602, 9.781, -7.226], [-0.0, 1.771, -5.373], [-7.684, 9.78, -5.339], [-6.159, 12.442, -5.361], [-6.149, 7.094, -5.349], [-4.605, 9.771, -5.337], [-0.003, 7.108, -5.349], [-3.084, 7.105, -5.36], [1.541, 4.434, -5.356], [-1.537, 4.439, -5.351], [1.537, 0.897, -4.725], [-6.149, 8.877, -4.724], [-4.616, 11.552, -4.727], [-4.613, 6.216, -4.72], [-3.074, 8.877, -4.72], [-3.078, 3.549, -4.727], [-1.543, 6.217, -4.728], [3.08, 3.554, -4.729], [0.0, 3.545, -4.732], [1.538, 0.888, -2.832], [-6.152, 8.879, -2.832], [-4.614, 11.543, -2.832], [-4.614, 6.215, -2.832], [-3.076, 8.879, -2.832], [-3.076, 3.552, -2.832], [-1.538, 6.215, -2.832], [3.076, 3.552, -2.832], [0.0, 3.552, -2.832], [-6.152, 10.655, -2.209], [-4.614, 7.991, -2.209], [-3.076, 10.655, -2.209], [-3.076, 5.327, -2.209], [-1.538, 7.991, -2.209], [-1.538, 2.664, -2.209], [0.0, 5.327, -2.209], [0.0, 0.0, -2.209], [1.538, 2.664, -2.209], [-6.152, 10.655, -0.315], [-4.614, 7.991, -0.315], [-3.076, 10.655, -0.315], [-3.076, 5.327, -0.315], [-1.538, 7.991, -0.315], [-1.538, 2.664, -0.315], [0.0, 5.327, -0.315], [0.0, 0.0, -0.315], [1.538, 2.664, -0.315], [1.538, 0.888, 0.315], [-6.152, 8.879, 0.315], [-4.614, 11.543, 0.315], [-4.614, 6.215, 0.315], [-3.076, 8.879, 0.315], [-3.076, 3.552, 0.315], [-1.538, 6.215, 0.315], [3.076, 3.552, 0.315], [0.0, 3.552, 0.315], [1.538, 0.888, 2.203], [-6.152, 8.879, 2.203], [-4.614, 11.543, 2.203], [-4.614, 6.215, 2.203], [-3.076, 8.879, 2.203], [-3.076, 3.552, 2.203], [-1.538, 6.215, 2.203], [3.076, 3.552, 2.203], [0.0, 3.552, 2.203], [0.0, 1.776, 2.826], [-7.69, 9.767, 2.826], [-6.152, 12.431, 2.826], [-6.152, 7.103, 2.826], [-4.614, 9.767, 2.826], [0.0, 7.103, 2.826], [-3.076, 7.103, 2.826], [1.538, 4.44, 2.826], [-1.538, 4.44, 2.826], [0.002, 1.775, 4.718], [-7.692, 9.761, 4.718], [-6.15, 12.429, 4.72], [-6.152, 7.103, 4.725], [-4.616, 9.765, 4.724], [0.002, 7.104, 4.722], [-3.074, 7.102, 4.725], [1.538, 4.444, 4.722], [-1.538, 4.443, 4.718], [1.541, 0.878, 5.345], [-6.155, 8.878, 5.36], [-4.616, 11.538, 5.359], [-4.613, 6.214, 5.359], [-3.076, 8.876, 5.36], [-3.074, 3.558, 5.358], [-1.534, 6.216, 5.358], [3.077, 3.554, 5.347], [-0.005, 3.554, 5.345], [-0.014, 3.552, 7.227], [-7.687, 11.518, 7.227], [3.073, 3.552, 7.232], [-3.077, 8.874, 7.248], [-1.524, 6.215, 7.247], [-4.611, 6.212, 7.248], [-6.162, 8.881, 7.249], [-3.067, 3.565, 7.248], [-4.617, 11.536, 7.251], [1.52, 2.643, 7.79], [4.612, 2.661, 7.854], [-4.629, 7.989, 7.861], [0.023, 5.328, 7.867], [-1.534, 7.982, 7.876], [-3.079, 10.647, 7.876], [-1.546, 2.665, 7.872], [-3.064, 5.347, 7.882], [-6.149, 10.649, 7.897], [1.477, 2.635, 9.642], [-4.662, 7.978, 9.738], [4.555, 2.695, 9.758], [-1.546, 7.982, 9.772], [0.1, 5.319, 9.772], [-3.083, 10.631, 9.781], [-3.014, 5.404, 9.793], [-1.567, 2.606, 9.788], [-6.106, 10.68, 9.82], [2.979, 3.49, 10.322], [-3.127, 8.84, 10.368], [0.01, 3.512, 10.38], [1.524, 0.894, 10.421], [-4.566, 11.585, 10.422], [-4.63, 6.238, 10.433], [-1.42, 6.202, 10.448], [-3.026, 3.648, 10.451], [-6.184, 8.871, 10.471], [-7.795, 9.87, 12.061], [-0.016, 7.235, 12.095], [-1.249, 4.189, 12.126], [2.11, 2.489, 12.228], [-2.543, 8.904, 12.313], [-5.093, 7.926, 12.468], [-5.401, 10.918, 12.839], [-2.752, 6.379, 12.983], [-0.382, 1.506, 13.04], [1.414, 5.047, 13.063], [-3.356, 10.52, 14.166], [-0.722, 5.774, 14.521], [-7.317, 11.555, 14.602], [-2.093, 8.244, 15.057], [-4.947, 12.798, 15.06], [-3.024, 4.406, 15.131], [0.53, 3.304, 15.161], [-4.398, 6.876, 15.103], [-5.846, 9.241, 15.198], [2.869, 4.578, 15.218], [-6.306, 7.358, 17.179], [-2.532, 6.293, 17.133], [0.186, 1.404, 17.165], [-5.382, 11.063, 17.168], [0.993, 5.213, 17.174], [-0.279, 7.637, 17.137], [-1.246, 3.844, 17.193], [-7.715, 9.701, 17.159], [-3.95, 8.717, 17.165], [2.45, 2.747, 17.154], [-2.119, 8.134, 19.179], [-3.076, 4.414, 19.155], [-4.935, 12.922, 19.198], [-5.833, 9.206, 19.18], [0.62, 3.319, 19.175], [-4.438, 6.814, 19.606], [-0.757, 5.727, 19.671], [-7.231, 11.578, 19.673], [-3.528, 10.542, 19.647], [-1.7, 2.007, 19.632], [-0.29, 7.606, 21.445], [-1.229, 3.867, 21.45], [-7.687, 9.726, 21.478], [-3.983, 8.663, 21.446], [2.46, 2.803, 21.469], [-6.288, 7.333, 21.896], [-2.604, 6.272, 21.905], [0.15, 1.474, 21.909], [-5.376, 11.055, 21.914], [1.081, 5.202, 21.91], [-3.524, 10.531, 23.908], [-4.448, 6.81, 23.906], [-1.695, 2.0, 23.911], [-7.22, 11.61, 23.911], [-0.761, 5.744, 23.91], [-5.836, 9.2, 23.915], [-2.14, 8.139, 23.911], [0.604, 3.34, 23.912], [-4.908, 12.928, 23.912], [-3.065, 4.404, 23.914], [-6.297, 7.341, 25.913], [-2.609, 6.27, 25.905], [0.15, 1.479, 25.907], [-5.378, 11.069, 25.906], [1.077, 5.196, 25.913], [-7.682, 9.744, 26.362], [-3.994, 8.676, 26.353], [-1.233, 3.866, 26.374], [2.455, 2.807, 26.372], [-0.298, 7.598, 26.348], [-5.828, 9.207, 28.196], [-2.143, 8.133, 28.159], [0.615, 3.316, 28.192], [-4.932, 12.941, 28.15], [-3.075, 4.4, 28.185], [-3.538, 10.572, 28.612], [-4.452, 6.802, 28.616], [-1.7, 1.993, 28.672], [-7.23, 11.586, 28.674], [-0.756, 5.712, 28.618], [-7.69, 9.738, 30.69], [-3.937, 8.708, 30.588], [-1.222, 3.866, 30.679], [2.402, 2.783, 30.685], [-0.346, 7.603, 30.623], [-6.297, 7.352, 30.614], [-2.587, 6.25, 30.596], [0.115, 1.414, 30.697], [-5.358, 11.115, 30.707], [1.06, 5.23, 30.681]]}, "structure_relaxed_in_r2scan": {"lattice_angstrom": [[4.614, 2.664, 0.0], [-9.227, 10.655, 0.0], [-3.18, 3.685, 47.904]], "species": ["Ga", "Hf", "Hf", "Ga", "Hf", "Ga", "Hf", "Hf", "Ga", "Ga", "Ga", "Ga", "Ga", "Ga", "Ga", "Hf", "Hf", "Hf", "Hf", "Hf", "C", "Si", "Si", "Si", "Si", "Si", "Si", "Si", "Si", "Si", "C", "C", "C", "C", "C", "C", "C", "C", "C", "Si", "Si", "Si", "Si", "Si", "Si", "Si", "Si", "Si", "C", "C", "C", "C", "C", "C", "C", "C", "C", "Si", "Si", "Si", "Si", "Si", "Si", "Si", "Si", "Si", "C", "C", "C", "C", "C", "C", "C", "C", "C", "Si", "Si", "Si", "Si", "Si", "Si", "Si", "Si", "Si", "C", "C", "C", "C", "C", "C", "C", "C", "C", "Si", "Si", "Si", "Si", "Si", "Si", "Si", "Si", "Si", "C", "C", "C", "C", "C", "C", "C", "C", "C", "Si", "Si", "Si", "Si", "Si", "Si", "Si", "Si", "Si", "C", "C", "C", "C", "C", "C", "C", "C", "C", "Si", "Si", "Si", "Si", "Si", "Si", "Si", "Si", "Si", "C", "C", "C", "C", "C", "C", "C", "C", "C", "Si", "Si", "Si", "Si", "Si", "Si", "Si", "Si", "Si", "C", "C", "C", "C", "C", "C", "C", "C", "C", "Si", "Si", "Si", "Si", "Si", "Si", "Si", "Si", "Si", "C", "C", "C", "C", "C", "C", "C", "C", "C", "Hf", "Hf", "Hf", "Hf", "Ga", "Hf", "Ga", "Ga", "Ga", "Ga", "Ga", "Ga", "Ga", "Hf", "Hf", "Hf", "Hf", "Ga", "Hf", "Ga", "Ga", "Ga", "Ga", "Ga", "Ga", "Ga", "Ga", "Ga", "Ga", "Ga", "Hf", "Hf", "Hf", "Hf", "Hf", "Ga", "Ga", "Ga", "Ga", "Ga", "Ga", "Ga", "Ga", "Ga", "Ga", "Hf", "Hf", "Hf", "Hf", "Hf", "Ga", "Ga", "Ga", "Ga", "Ga", "Ga", "Ga", "Ga", "Ga", "Ga", "Hf", "Hf", "Hf", "Hf", "Hf", "Ga", "Ga", "Ga", "Ga", "Ga", "Ga", "Ga", "Ga", "Ga", "Ga", "Hf", "Hf", "Hf", "Hf", "Hf", "Ga", "Ga", "Ga", "Ga", "Ga", "Ga", "Ga", "Ga", "Ga", "Ga"], "cartesian_positions_angstrom": [[1.153, 4.594, -14.637], [-3.198, 11.593, -15.346], [-1.178, 3.117, -15.544], [-2.667, 5.486, -15.315], [2.342, 2.069, -15.338], [-5.516, 10.267, -15.093], [-4.101, 7.908, -15.283], [-0.318, 6.789, -15.298], [0.065, 0.714, -14.95], [-1.762, 9.186, -14.86], [-4.971, 11.964, -13.168], [0.376, 2.779, -13.157], [-6.146, 8.533, -13.055], [-2.153, 7.089, -13.076], [0.115, 5.896, -12.64], [-2.069, 4.241, -12.908], [-7.544, 11.13, -12.573], [2.98, 3.72, -12.541], [-4.623, 6.186, -12.506], [-3.577, 9.416, -12.537], [-5.582, 10.301, -12.115], [1.493, 2.641, -10.467], [-1.585, 7.937, -10.424], [-4.622, 13.275, -10.434], [-1.591, 2.768, -10.438], [-3.026, 5.242, -10.425], [-4.633, 7.988, -10.382], [-0.034, 5.334, -10.348], [-3.028, 10.757, -10.357], [-5.98, 10.579, -10.323], [3.062, 3.571, -9.889], [-7.635, 11.496, -9.876], [-4.614, 6.178, -9.866], [-3.08, 8.9, -9.804], [-1.571, 6.209, -9.712], [-0.005, 3.542, -9.764], [1.498, 6.195, -9.664], [-4.578, 11.578, -9.667], [-6.107, 8.861, -9.652], [3.067, 3.558, -7.933], [-7.676, 11.528, -7.916], [-4.619, 6.197, -7.907], [-3.082, 8.888, -7.885], [0.001, 3.548, -7.882], [-1.552, 6.216, -7.851], [1.531, 6.212, -7.826], [-4.601, 11.561, -7.824], [-6.136, 8.871, -7.812], [0.004, 1.758, -7.298], [-3.098, 7.107, -7.265], [3.066, 1.79, -7.273], [-1.533, 9.748, -7.252], [1.543, 4.426, -7.251], [-0.011, 7.108, -7.236], [-1.534, 4.436, -7.234], [-7.674, 9.778, -7.228], [-4.6, 9.776, -7.225], [0.0, 1.768, -5.373], [-7.684, 9.776, -5.342], [-6.159, 12.439, -5.362], [-6.149, 7.092, -5.351], [-4.605, 9.769, -5.34], [-0.004, 7.107, -5.346], [-3.086, 7.103, -5.357], [1.542, 4.432, -5.356], [-1.534, 4.437, -5.348], [1.538, 0.893, -4.725], [-6.148, 8.875, -4.724], [-4.616, 11.549, -4.726], [-4.614, 6.215, -4.717], [-3.073, 8.876, -4.719], [-3.078, 3.547, -4.724], [-1.544, 6.216, -4.724], [3.08, 3.552, -4.727], [0.003, 3.544, -4.729], [1.538, 0.888, -2.832], [-6.152, 8.879, -2.832], [-4.614, 11.543, -2.832], [-4.614, 6.215, -2.832], [-3.076, 8.879, -2.832], [-3.076, 3.552, -2.832], [-1.538, 6.215, -2.832], [3.076, 3.552, -2.832], [0.0, 3.552, -2.832], [-6.152, 10.655, -2.209], [-4.614, 7.991, -2.209], [-3.076, 10.655, -2.209], [-3.076, 5.327, -2.209], [-1.538, 7.991, -2.209], [-1.538, 2.664, -2.209], [0.0, 5.327, -2.209], [0.0, 0.0, -2.209], [1.538, 2.664, -2.209], [-6.152, 10.655, -0.315], [-4.614, 7.991, -0.315], [-3.076, 10.655, -0.315], [-3.076, 5.327, -0.315], [-1.538, 7.991, -0.315], [-1.538, 2.664, -0.315], [0.0, 5.327, -0.315], [0.0, 0.0, -0.315], [1.538, 2.664, -0.315], [1.538, 0.888, 0.315], [-6.152, 8.879, 0.315], [-4.614, 11.543, 0.315], [-4.614, 6.215, 0.315], [-3.076, 8.879, 0.315], [-3.076, 3.552, 0.315], [-1.538, 6.215, 0.315], [3.076, 3.552, 0.315], [0.0, 3.552, 0.315], [1.538, 0.888, 2.203], [-6.152, 8.879, 2.203], [-4.614, 11.543, 2.203], [-4.614, 6.215, 2.203], [-3.076, 8.879, 2.203], [-3.076, 3.552, 2.203], [-1.538, 6.215, 2.203], [3.076, 3.552, 2.203], [0.0, 3.552, 2.203], [0.0, 1.776, 2.826], [-7.69, 9.767, 2.826], [-6.152, 12.431, 2.826], [-6.152, 7.103, 2.826], [-4.614, 9.767, 2.826], [0.0, 7.103, 2.826], [-3.076, 7.103, 2.826], [1.538, 4.44, 2.826], [-1.538, 4.44, 2.826], [0.003, 1.78, 4.722], [-7.689, 9.768, 4.722], [-6.148, 12.434, 4.723], [-6.15, 7.108, 4.726], [-4.614, 9.771, 4.725], [0.003, 7.109, 4.725], [-3.072, 7.106, 4.726], [1.538, 4.448, 4.724], [-1.537, 4.446, 4.721], [1.544, 0.886, 5.345], [-6.152, 8.884, 5.358], [-4.612, 11.545, 5.36], [-4.611, 6.221, 5.357], [-3.076, 8.882, 5.354], [-3.073, 3.563, 5.357], [-1.532, 6.22, 5.358], [3.077, 3.559, 5.349], [-0.003, 3.56, 5.347], [-0.006, 3.563, 7.235], [-7.683, 11.537, 7.233], [3.074, 3.562, 7.239], [-3.071, 8.889, 7.244], [-1.522, 6.223, 7.254], [-4.605, 6.226, 7.25], [-6.155, 8.892, 7.253], [-3.068, 3.574, 7.253], [-4.609, 11.547, 7.258], [1.523, 2.656, 7.814], [4.62, 2.678, 7.85], [-4.619, 8.004, 7.864], [0.026, 5.339, 7.875], [-1.532, 7.998, 7.861], [-3.068, 10.657, 7.875], [-1.543, 2.679, 7.868], [-3.064, 5.358, 7.884], [-6.144, 10.661, 7.894], [1.49, 2.654, 9.682], [-4.638, 7.99, 9.747], [4.571, 2.712, 9.75], [-1.543, 8.003, 9.756], [0.068, 5.324, 9.792], [-3.073, 10.649, 9.787], [-3.018, 5.402, 9.801], [-1.559, 2.629, 9.776], [-6.097, 10.695, 9.821], [3.003, 3.519, 10.321], [-3.107, 8.855, 10.389], [0.002, 3.53, 10.404], [1.548, 0.908, 10.435], [-4.559, 11.604, 10.403], [-4.634, 6.246, 10.43], [-1.442, 6.233, 10.421], [-3.038, 3.648, 10.462], [-6.171, 8.885, 10.481], [-7.826, 9.882, 12.064], [-0.057, 7.197, 12.108], [-1.293, 3.985, 12.236], [2.233, 2.573, 12.278], [-2.514, 8.836, 12.367], [-5.088, 7.95, 12.453], [-5.461, 10.94, 13.02], [-2.749, 6.29, 13.08], [-0.161, 1.442, 13.15], [1.218, 5.021, 13.177], [-3.333, 10.488, 14.15], [-0.775, 5.73, 14.606], [-7.329, 11.547, 14.673], [-2.132, 8.179, 15.12], [-4.947, 12.763, 15.2], [-3.066, 4.362, 15.244], [0.518, 3.275, 15.275], [-4.453, 6.821, 15.054], [-5.879, 9.223, 15.27], [2.861, 4.547, 15.061], [-6.326, 7.324, 17.216], [-2.564, 6.264, 17.191], [0.165, 1.382, 17.237], [-5.386, 11.025, 17.256], [0.984, 5.181, 17.233], [-0.311, 7.619, 17.197], [-1.272, 3.799, 17.271], [-7.718, 9.663, 17.257], [-3.985, 8.668, 17.22], [2.444, 2.738, 17.225], [-2.139, 8.118, 19.207], [-3.101, 4.391, 19.215], [-4.953, 12.899, 19.271], [-5.841, 9.17, 19.261], [0.617, 3.306, 19.232], [-4.449, 6.786, 19.588], [-0.776, 5.704, 19.639], [-7.244, 11.558, 19.607], [-3.538, 10.513, 19.617], [-1.706, 1.994, 19.607], [-0.307, 7.577, 21.442], [-1.229, 3.86, 21.467], [-7.694, 9.711, 21.498], [-3.983, 8.649, 21.467], [2.442, 2.782, 21.48], [-6.287, 7.312, 21.849], [-2.615, 6.251, 21.872], [0.131, 1.455, 21.837], [-5.384, 11.041, 21.851], [1.083, 5.19, 21.868], [-3.527, 10.518, 23.822], [-4.45, 6.797, 23.835], [-1.706, 1.965, 23.837], [-7.231, 11.596, 23.815], [-0.765, 5.717, 23.84], [-5.839, 9.188, 23.863], [-2.139, 8.124, 23.871], [0.588, 3.322, 23.854], [-4.912, 12.912, 23.854], [-3.073, 4.378, 23.884], [-6.3, 7.336, 25.837], [-2.608, 6.252, 25.839], [0.158, 1.464, 25.816], [-5.383, 11.055, 25.818], [1.075, 5.162, 25.853], [-7.691, 9.73, 26.313], [-3.991, 8.666, 26.258], [-1.237, 3.836, 26.297], [2.465, 2.786, 26.311], [-0.298, 7.582, 26.244], [-5.823, 9.195, 28.092], [-2.149, 8.13, 28.059], [0.613, 3.295, 28.098], [-4.933, 12.928, 28.053], [-3.071, 4.39, 28.104], [-3.534, 10.567, 28.53], [-4.456, 6.794, 28.478], [-1.7, 1.978, 28.575], [-7.231, 11.566, 28.584], [-0.753, 5.701, 28.485], [-7.664, 9.72, 30.576], [-3.969, 8.693, 30.451], [-1.21, 3.846, 30.534], [2.377, 2.782, 30.56], [-0.357, 7.587, 30.47], [-6.298, 7.33, 30.493], [-2.592, 6.215, 30.449], [0.105, 1.381, 30.583], [-5.358, 11.119, 30.603], [1.06, 5.239, 30.566]]}}], "notes_on_the_results": {"notes": ["the search could add or remove atoms at the chemical potentials given, as if from a reservoir, and the interface energy includes what that gained; had the two crystals been their only source, with pure elements left over, the same cells would give 2.30 J/m², or less if those elements reacted in turn"]}, "run_times": ["structure search with the learned potential PET-MAD (273 atoms): 1,655 s on 16 vCPUs (AMD EPYC).", "r²SCAN relaxation in our DFT code (273 atoms): 1,705 s on 60 vCPUs (AMD EPYC).", "r²SCAN single point in our DFT code (273 atoms): 786 s on 60 vCPUs (AMD EPYC)."]}